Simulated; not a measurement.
{"series": "Capture at the levels of N_Si–O_i in silicon", "what_changes": "the charge", "about": "These values are gathered from the members' own records, and the series may have further members that aren't given here. A pair of members is compared in the methods that have both. The methods disagree on it if two put it in opposite orders, each by more than any stated margin, and it's otherwise too close to tell if one is within that margin. Signs are counted likewise. A percentage is null where the mean size is within the margin. Agreement between methods doesn't show that they're right.", "quantities": [{"quantity": "the level above the valence band, in eV", "methods_and_checks": ["DFT, in supercells of 120 to 224 sites, with the screened hybrid HSE06, r²SCAN with 1/ε∞ of exact exchange (DD-r²SCAN), the middle-range hybrid HISS and plain r²SCAN. Each has its own band edges and its own curves, along the line between the two charges' minima. A small v is a vacancy. HSE06's levels passed their lab check, missing 55 measured ones, mostly in Si, Ge and GaN, by 0.13 eV on average (10% of the gap), while HISS's and r²SCAN's failed it. HSE06's differences within a host missed by 0.14 eV, nearly their own mean size, its only three in oxides were about 0.4 eV too shallow, and no gate oxide or silicon nitride was checked."], "members": [{"member": "(+1/0)", "note": "Its own record has further notes. It's outside the gap in r²SCAN.", "HSE06": 0.3, "DD-r²SCAN": 0.16, "HISS": 0.34, "r²SCAN": 0.0}, {"member": "(0/-1)", "HSE06": 0.97, "DD-r²SCAN": 0.97, "HISS": 1.27, "r²SCAN": 0.73}], "agreement": {"margin": 0.03, "all methods": {"on_each_member's_sign": {"disagree": 0}, "on_each_pair's_order": {"disagree": 0}}, "DD-r²SCAN against HSE06": {"on_each_member's_sign": {"agree": 2, "disagree": 0}, "on_each_pair's_order": {"disagree": 0}, "mean_difference": -0.07, "mean_absolute_difference_as_percent_of_the_mean_size": 11.0, "mean_absolute_difference_in_changes_between_members_as_percent_of_their_mean_size": 20.9}, "HISS against HSE06": {"on_each_member's_sign": {"agree": 2, "disagree": 0}, "on_each_pair's_order": {"disagree": 0}, "mean_difference": 0.17, "mean_absolute_difference_as_percent_of_the_mean_size": 26.8, "mean_absolute_difference_in_changes_between_members_as_percent_of_their_mean_size": 38.8}, "r²SCAN against HSE06": {"on_each_member's_sign": {"disagree": 0}, "on_each_pair's_order": {"disagree": 0}, "mean_difference": -0.27, "mean_absolute_difference_as_percent_of_the_mean_size": 42.5, "mean_absolute_difference_in_changes_between_members_as_percent_of_their_mean_size": 9.0}}}, {"quantity": "the mean of the two charges' relaxation energies, in eV", "methods_and_checks": ["DFT, in supercells of 120 to 224 sites, with the screened hybrid HSE06, r²SCAN with 1/ε∞ of exact exchange (DD-r²SCAN), the middle-range hybrid HISS and plain r²SCAN. Each has its own band edges and its own curves, along the line between the two charges' minima. A small v is a vacancy. These missed their lab check: 20 in HSE06, mostly in GaN, were too large by 0.17 eV on average (53% of their mean), as an offset and not a factor, though changes within a host were good to 28%."], "members": [{"member": "(+1/0)", "note": "Its own record has further notes.", "HSE06": 0.43, "DD-r²SCAN": 0.42, "HISS": 0.55, "r²SCAN": 0.35}, {"member": "(0/-1)", "HSE06": 0.25, "DD-r²SCAN": 0.22, "HISS": 0.26, "r²SCAN": 0.19}], "agreement": {"margin": 0.03, "all methods": {"on_each_member's_sign": {"agree": 2, "disagree": 0}, "on_each_pair's_order": {"disagree": 0}}, "DD-r²SCAN against HSE06": {"on_each_member's_sign": {"agree": 2, "disagree": 0}, "on_each_pair's_order": {"disagree": 0}, "mean_difference": -0.02, "mean_absolute_difference_as_percent_of_the_mean_size": 5.9, "mean_absolute_difference_in_changes_between_members_as_percent_of_their_mean_size": 11.1}, "HISS against HSE06": {"on_each_member's_sign": {"agree": 2, "disagree": 0}, "on_each_pair's_order": {"disagree": 0}, "mean_difference": 0.065, "mean_absolute_difference_as_percent_of_the_mean_size": 19.1, "mean_absolute_difference_in_changes_between_members_as_percent_of_their_mean_size": 61.1}, "r²SCAN against HSE06": {"on_each_member's_sign": {"agree": 2, "disagree": 0}, "on_each_pair's_order": {"disagree": 0}, "mean_difference": -0.07, "mean_absolute_difference_as_percent_of_the_mean_size": 20.6, "mean_absolute_difference_in_changes_between_members_as_percent_of_their_mean_size": 11.1}}}, {"quantity": "the classical barrier to capturing a hole, in eV, where the level is in the gap and the curves give one under 2.5", "methods_and_checks": ["DFT, in supercells of 120 to 224 sites, with the screened hybrid HSE06, r²SCAN with 1/ε∞ of exact exchange (DD-r²SCAN), the middle-range hybrid HISS and plain r²SCAN. Each has its own band edges and its own curves, along the line between the two charges' minima. A small v is a vacancy. These missed their lab check: half of 16 in HSE06 were 0.12 to 2.3 eV where the measured activation energy is under 0.09, so a high one doesn't show that the real capture is slow."], "members": [{"member": "(+1/0)", "note": "Its own record has further notes.", "HSE06": 0.0, "DD-r²SCAN": 0.03}, {"member": "(0/-1)", "note": "HSE06's, DD-r²SCAN's, HISS's and r²SCAN's rest on an extended curve."}]}]}